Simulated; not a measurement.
{"material": "amorphous Be₀.₈Si₀.₂O₁.₂ on monolayer WS₂", "family": "amorphous insulators on monolayer channels", "design": {"channel": "WS2", "host": "Be", "guest": "Si", "share": 0.2, "nitrogen": 0}, "what": "one cell of amorphous Be₀.₈Si₀.₂O₁.₂", "formula": "Be52O78Si13", "method": "Quenched from the melt with the learned potential PET-MAD, which also gave the vibrations, and relaxed with its cell in r²SCAN (our DFT code). The gap with vibrations is from one snapshot, so its difference from the gap at rest is noisy. A gap is at Γ. It passes over one filled level for every 20 anions, and up to as many empty ones that are spread over fewer than ten atoms. The optical permittivity is from r²SCAN in VASP.", "check_against_measurements": {"summary": "This method failed its check, against 20 barriers for holes by photoemission on MoS₂ and WS₂ of one or more layers. A change of insulator was 1.31 eV off (root mean square), where 0.5 was allowed and predicting no change gives 1.28. The values were 1.0 eV off, and the worst, one each of TiO₂ and ZnO, 2.5 eV. Three changes of channel on silica were 0.95 eV off, against 0.57. Six conduction edges by internal photoemission were from 0.4 eV too low to 1.4 eV too high. These figures are from before hydrogen was tethered to the anions in the melt. The channel's gap, which the barrier for electrons subtracts, is unchecked, as are the density, the permittivity and the bonds.", "properties": {}}, "caveats": ["By our own rule, a cell is partly crystallised if its cations' strongest Bragg peak is over half a perfect crystal's. Glassy ones have 0.15 to 0.4 of it, and some lie between.", "The hybrid's gaps of these glasses can miss those of real films by about 2 eV either way. Silica's is 9.9 eV against a measured 8.9 (Afanas'ev and Stesmans, 2000)."], "quench_ps": 14.4, "partly_crystallised": false, "density_g_cm3": 2.309, "optical_permittivity_zz": 2.461, "gap_ev": {"r2scan": 5.069, "hse06": 6.213, "dielectric_dependent_pbe0": 8.519, "dielectric_dependent_pbe0_with_vibrations": 8.142}, "cations": {"Be": {"anions_around": 3.404, "median_bond_angstrom": 1.581}, "Si": {"anions_around": 4.0, "median_bond_angstrom": 1.632}}, "largest_force_left_ev_angstrom": 0.052, "structure_from_learned_potential": {"lattice_angstrom": [[11.466, 0.0, 0.0], [0.0, 11.466, 0.0], [0.0, 0.0, 11.466]], "sites_fractional": [["O", 0.764, 0.5322, 0.3756], ["O", 0.0915, 0.9798, 0.6435], ["O", 0.7679, 0.8638, 0.1096], ["Be", 0.4226, 0.6463, 0.4034], ["O", 0.684, 0.9746, 0.808], ["O", 0.3686, 0.4216, 0.236], ["Be", 0.0878, 0.9903, 0.1053], ["Si", 0.2781, 0.5469, 0.9254], ["O", 0.7192, 0.2787, 0.0074], ["O", 0.7321, 0.4769, 0.6713], ["O", 0.0023, 0.1613, 0.3835], ["O", 0.823, 0.1973, 0.2141], ["Si", 0.3888, 0.1577, 0.2358], ["Be", 0.1737, 0.8888, 0.7048], ["Be", 0.0134, 0.7626, 0.1461], ["O", 0.3161, 0.1486, 0.3534], ["O", 0.7326, 0.683, 0.5458], ["Be", 0.5547, 0.0255, 0.118], ["O", 0.1058, 0.0695, 0.2089], ["O", 0.3408, 0.9041, 0.5086], ["Be", 0.0513, 0.3195, 0.6586], ["Be", 0.2202, 0.6503, 0.493], ["Be", 0.1761, 0.0367, 0.5434], ["O", 0.5312, 0.5571, 0.4253], ["Be", 0.989, 0.0648, 0.7096], ["Be", 0.5571, 0.6488, 0.053], ["Be", 0.658, 0.2517, 0.8829], ["O", 0.058, 0.35, 0.5306], ["Be", 0.0574, 0.2971, 0.0477], ["O", 0.089, 0.3085, 0.176], ["Be", 0.2266, 0.7374, 0.2777], ["Be", 0.269, 0.2229, 0.6771], ["O", 0.5577, 0.6509, 0.7157], ["O", 0.3361, 0.1099, 0.92], ["O", 0.1485, 0.0141, 0.9904], ["O", 0.7535, 0.779, 0.7222], ["Be", 0.0544, 0.6751, 0.6278], ["O", 0.5373, 0.985, 0.4111], ["Be", 0.289, 0.2208, 0.0117], ["O", 0.2854, 0.1972, 0.1436], ["Be", 0.4926, 0.6372, 0.8258], ["O", 0.9469, 0.1774, 0.6244], ["O", 0.1392, 0.7228, 0.159], ["Be", 0.8968, 0.541, 0.1783], ["Be", 0.3034, 0.404, 0.3548], ["O", 0.9033, 0.6792, 0.1569], ["O", 0.8692, 0.8705, 0.9023], ["O", 0.345, 0.6461, 0.2725], ["O", 0.3959, 0.3092, 0.97], ["Si", 0.8399, 0.2471, 0.6898], ["O", 0.1904, 0.7503, 0.4069], ["O", 0.7911, 0.2068, 0.8166], ["O", 0.6329, 0.3627, 0.4519], ["Be", 0.1165, 0.4618, 0.4847], ["O", 0.5076, 0.7255, 0.9313], ["Be", 0.4937, 0.4272, 0.9387], ["Be", 0.2403, 0.8793, 0.4144], ["O", 0.4314, 0.0326, 0.1758], ["O", 0.1537, 0.244, 0.9616], ["Be", 0.205, 0.7691, 0.8213], ["Be", 0.0802, 0.4086, 0.2683], ["Be", 0.5748, 0.1038, 0.4465], ["O", 0.925, 0.3657, 0.717], ["Be", 0.9004, 0.2166, 0.316], ["Be", 0.663, 0.5067, 0.121], ["Be", 0.9801, 0.8917, 0.6176], ["Si", 0.8209, 0.3787, 0.9954], ["Si", 0.7966, 0.9008, 0.7832], ["O", 0.3464, 0.606, 0.5097], ["O", 0.2887, 0.564, 0.0687], ["O", 0.2472, 0.8983, 0.8166], ["Be", 0.8681, 0.4395, 0.364], ["O", 0.1824, 0.4567, 0.8872], ["Be", 0.6551, 0.3937, 0.6048], ["O", 0.9377, 0.2963, 0.9875], ["O", 0.8197, 0.4677, 0.885], ["O", 0.5659, 0.3526, 0.8419], ["Be", 0.7081, 0.1417, 0.2676], ["Be", 0.0838, 0.0624, 0.3434], ["O", 0.5148, 0.4064, 0.6172], ["Be", 0.3374, 0.9358, 0.1583], ["Be", 0.1056, 0.117, 0.9188], ["O", 0.3781, 0.3807, 0.4613], ["O", 0.9573, 0.7689, 0.5822], ["O", 0.8061, 0.4653, 0.1072], ["O", 0.3369, 0.8876, 0.0252], ["O", 0.6063, 0.4443, 0.2352], ["O", 0.5518, 0.947, 0.0006], ["O", 0.4782, 0.7704, 0.3804], ["Si", 0.6366, 0.7355, 0.6398], ["Be", 0.7531, 0.6701, 0.4146], ["O", 0.4046, 0.5317, 0.8618], ["Be", 0.1668, 0.3323, 0.8536], ["O", 0.9872, 0.8932, 0.1022], ["O", 0.7305, 0.2652, 0.605], ["Be", 0.1602, 0.1925, 0.1948], ["Be", 0.8932, 0.1619, 0.9082], ["O", 0.8598, 0.3136, 0.4139], ["O", 0.1728, 0.4382, 0.359], ["Be", 0.9803, 0.2497, 0.484], ["Be", 0.5994, 0.0166, 0.8931], ["Si", 0.4324, 0.2059, 0.8755], ["Si", 0.468, 0.8327, 0.0145], ["Be", 0.4886, 0.3152, 0.5049], ["O", 0.1432, 0.7553, 0.7046], ["O", 0.2208, 0.6813, 0.9204], ["Be", 0.7645, 0.1589, 0.096], ["Be", 0.3573, 0.1466, 0.4815], ["O", 0.0008, 0.1139, 0.8383], ["O", 0.9617, 0.4765, 0.2753], ["Be", 0.339, 0.5406, 0.1921], ["Be", 0.4163, 0.7689, 0.2577], ["Be", 0.2681, 0.9754, 0.929], ["O", 0.4882, 0.7635, 0.1362], ["O", 0.302, 0.8599, 0.2576], ["O", 0.4852, 0.1822, 0.5097], ["O", 0.7563, 0.7559, 0.3169], ["Si", 0.4755, 0.8786, 0.474], ["O", 0.2593, 0.137, 0.5773], ["Be", 0.2131, 0.6803, 0.0598], ["O", 0.6604, 0.0879, 0.1525], ["Si", 0.6305, 0.4776, 0.3704], ["O", 0.6794, 0.6497, 0.1217], ["Be", 0.8511, 0.7019, 0.6333], ["O", 0.5552, 0.5102, 0.0304], ["O", 0.6925, 0.1497, 0.3985], ["O", 0.1607, 0.2851, 0.7303], ["O", 0.5583, 0.8377, 0.5859], ["O", 0.5616, 0.1456, 0.8869], ["Si", 0.77, 0.741, 0.1806], ["O", 0.9186, 0.6022, 0.708], ["O", 0.3918, 0.2514, 0.7449], ["Be", 0.4893, 0.3684, 0.2219], ["O", 0.1477, 0.9827, 0.4249], ["Be", 0.4877, 0.3513, 0.7316], ["Be", 0.4264, 0.496, 0.5212], ["O", 0.8489, 0.071, 0.0134], ["O", 0.8886, 0.9621, 0.6934], ["Be", 0.7332, 0.2617, 0.4613], ["Si", 0.847, 0.4883, 0.7458], ["O", 0.1159, 0.5799, 0.5478], ["O", 0.5008, 0.2394, 0.2347], ["Si", 0.8657, 0.9294, 0.0307]]}, "structure_after_r2scan": {"lattice_angstrom": [[11.296, -0.023, -0.054], [-0.023, 11.464, -0.016], [-0.054, -0.016, 11.559]], "sites_fractional": [["O", 0.7657, 0.5373, 0.3769], ["O", 0.095, 0.9769, 0.6429], ["O", 0.7644, 0.8631, 0.1075], ["Be", 0.4206, 0.6473, 0.4045], ["O", 0.6828, 0.9721, 0.8078], ["O", 0.3695, 0.4218, 0.2354], ["Be", 0.087, 0.9916, 0.1055], ["Si", 0.2761, 0.5449, 0.9268], ["O", 0.7204, 0.2799, 0.0047], ["O", 0.7344, 0.4804, 0.6696], ["O", 0.0027, 0.1653, 0.3802], ["O", 0.8205, 0.2067, 0.2122], ["Si", 0.3905, 0.1565, 0.2352], ["Be", 0.1772, 0.8853, 0.7041], ["Be", 0.0131, 0.7641, 0.1464], ["O", 0.3151, 0.1511, 0.3507], ["O", 0.7273, 0.6858, 0.5461], ["Be", 0.5549, 0.024, 0.1168], ["O", 0.106, 0.071, 0.2083], ["O", 0.3318, 0.9037, 0.5123], ["Be", 0.0529, 0.3133, 0.6582], ["Be", 0.2154, 0.6499, 0.4908], ["Be", 0.1821, 0.0299, 0.5414], ["O", 0.5307, 0.5591, 0.424], ["Be", 0.9914, 0.0633, 0.7093], ["Be", 0.5589, 0.6432, 0.0519], ["Be", 0.6598, 0.2513, 0.8808], ["O", 0.0633, 0.3476, 0.5325], ["Be", 0.0612, 0.2987, 0.0465], ["O", 0.0924, 0.3107, 0.1743], ["Be", 0.2249, 0.7354, 0.2761], ["Be", 0.2697, 0.2204, 0.6762], ["O", 0.5551, 0.652, 0.7204], ["O", 0.3355, 0.1059, 0.9185], ["O", 0.1476, 0.0125, 0.9913], ["O", 0.7539, 0.7769, 0.7234], ["Be", 0.0508, 0.6717, 0.6287], ["O", 0.5341, 0.9866, 0.4199], ["Be", 0.2908, 0.2177, 0.0107], ["O", 0.2878, 0.1956, 0.1412], ["Be", 0.4913, 0.6348, 0.8299], ["O", 0.9492, 0.177, 0.6263], ["O", 0.1399, 0.7218, 0.1567], ["Be", 0.8975, 0.5433, 0.1781], ["Be", 0.3039, 0.4039, 0.353], ["O", 0.9023, 0.6814, 0.1605], ["O", 0.8697, 0.8701, 0.9036], ["O", 0.3453, 0.6465, 0.2728], ["O", 0.398, 0.3057, 0.967], ["Si", 0.8407, 0.2471, 0.6896], ["O", 0.1852, 0.7472, 0.4031], ["O", 0.791, 0.2062, 0.8145], ["O", 0.6331, 0.3662, 0.4522], ["Be", 0.1186, 0.46, 0.4853], ["O", 0.5064, 0.7208, 0.9383], ["Be", 0.4955, 0.4232, 0.9374], ["Be", 0.2338, 0.8768, 0.4117], ["O", 0.4323, 0.0301, 0.178], ["O", 0.1557, 0.2414, 0.9619], ["Be", 0.2046, 0.7659, 0.8204], ["Be", 0.0813, 0.4094, 0.2666], ["Be", 0.5757, 0.1064, 0.4481], ["O", 0.927, 0.3658, 0.7168], ["Be", 0.8985, 0.2214, 0.3149], ["Be", 0.6648, 0.5045, 0.1221], ["Be", 0.9805, 0.8901, 0.6164], ["Si", 0.8231, 0.3807, 0.9926], ["Si", 0.7973, 0.8996, 0.7839], ["O", 0.344, 0.6068, 0.5096], ["O", 0.291, 0.5653, 0.0685], ["O", 0.2487, 0.8948, 0.8179], ["Be", 0.8698, 0.4443, 0.3646], ["O", 0.1773, 0.4539, 0.8925], ["Be", 0.6561, 0.3963, 0.6045], ["O", 0.9409, 0.2987, 0.985], ["O", 0.8229, 0.4699, 0.8831], ["O", 0.5695, 0.3533, 0.8394], ["Be", 0.7042, 0.1489, 0.2641], ["Be", 0.0824, 0.0641, 0.3414], ["O", 0.5143, 0.4079, 0.6177], ["Be", 0.336, 0.9333, 0.1603], ["Be", 0.1077, 0.1151, 0.9187], ["O", 0.3775, 0.3816, 0.4604], ["O", 0.9551, 0.7684, 0.579], ["O", 0.8083, 0.4673, 0.1037], ["O", 0.3342, 0.8834, 0.0282], ["O", 0.6091, 0.444, 0.2365], ["O", 0.5511, 0.946, 1.0], ["O", 0.475, 0.7731, 0.3862], ["Si", 0.6329, 0.7359, 0.6426], ["Be", 0.7501, 0.6755, 0.4156], ["O", 0.403, 0.5289, 0.8624], ["Be", 0.1658, 0.3295, 0.8551], ["O", 0.9863, 0.8938, 0.1037], ["O", 0.7306, 0.2665, 0.604], ["Be", 0.1623, 0.1939, 0.195], ["Be", 0.8932, 0.1597, 0.9057], ["O", 0.8609, 0.318, 0.4142], ["O", 0.1728, 0.4387, 0.3594], ["Be", 0.983, 0.2523, 0.4805], ["Be", 0.5992, 0.015, 0.8932], ["Si", 0.4322, 0.2015, 0.8737], ["Si", 0.4684, 0.8307, 0.0191], ["Be", 0.4897, 0.3183, 0.5049], ["O", 0.1438, 0.7521, 0.7036], ["O", 0.2193, 0.6793, 0.9197], ["Be", 0.7651, 0.1618, 0.0947], ["Be", 0.3561, 0.153, 0.4788], ["O", 0.0019, 0.1119, 0.8375], ["O", 0.9622, 0.4777, 0.2741], ["Be", 0.3394, 0.5412, 0.1924], ["Be", 0.4168, 0.7714, 0.2613], ["Be", 0.2673, 0.9714, 0.9304], ["O", 0.4902, 0.7691, 0.1425], ["O", 0.2998, 0.8603, 0.2604], ["O", 0.4863, 0.186, 0.5097], ["O", 0.7532, 0.7605, 0.3177], ["Si", 0.47, 0.8803, 0.4803], ["O", 0.259, 0.138, 0.5737], ["Be", 0.2149, 0.6821, 0.058], ["O", 0.6609, 0.0893, 0.15], ["Si", 0.6314, 0.4803, 0.3704], ["O", 0.6781, 0.6479, 0.1254], ["Be", 0.8496, 0.7025, 0.6328], ["O", 0.5569, 0.506, 0.0303], ["O", 0.6927, 0.1528, 0.3957], ["O", 0.1629, 0.2819, 0.7326], ["O", 0.5514, 0.8384, 0.5927], ["O", 0.5635, 0.1442, 0.8865], ["Si", 0.7679, 0.7431, 0.1827], ["O", 0.9231, 0.6039, 0.7072], ["O", 0.3942, 0.2472, 0.7434], ["Be", 0.4911, 0.3678, 0.2212], ["O", 0.1421, 0.9812, 0.423], ["Be", 0.4893, 0.3499, 0.7306], ["Be", 0.4242, 0.497, 0.521], ["O", 0.8491, 0.0715, 0.013], ["O", 0.8897, 0.9599, 0.6942], ["Be", 0.7335, 0.2646, 0.4607], ["Si", 0.8509, 0.4896, 0.7452], ["O", 0.1121, 0.5786, 0.5464], ["O", 0.5043, 0.2388, 0.2349], ["Si", 0.864, 0.9296, 0.0309]]}, "run_times": ["r²SCAN and HSE06 on the channel in our DFT code, 2 runs (3 to 12 atoms): 22 to 28 s each on 16 vCPUs (AMD EPYC, Intel Xeon).", "melt, quench and vibrations of the glass with PET-MAD, 6 runs (143 atoms): 2,353 to 3,556 s each on 4 vCPUs (AMD EPYC).", "r²SCAN relaxation of the glass in our DFT code, 6 runs (143 atoms): 131 to 321 s each on 16 vCPUs (AMD EPYC, Intel Xeon).", "levels of the glass in our DFT code, once with HSE06 and twice with dielectric-dependent PBE0, 6 runs (143 atoms): 154 to 404 s each on 16 vCPUs (AMD EPYC, Intel Xeon).", "melt and quench of the film with PET-MAD, 16 runs (166 atoms): 2,643 to 6,066 s each on 4 vCPUs (AMD EPYC).", "relaxation of the sheet on the film with PET-MAD and D3, 16 runs (202 atoms): 219 to 972 s each on 4 vCPUs (AMD EPYC, Intel Xeon).", "r²SCAN+rVV10 relaxation of the stack in our DFT code, 16 runs (202 atoms): 45 to 207 s each on 16 vCPUs (AMD EPYC, Intel Xeon)."]}